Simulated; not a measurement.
{"formula": "C8H12N6O3", "space_group": "P-1", "property": "band gap", "method": {"name": "HSE06, without phonons or spin–orbit coupling, but for the values that name the coupling", "program": "dft", "known_error": "In our tests on crystals of molecules or rare-gas atoms, HSE06's gap was 2 to 4.6 eV narrower than our G₀W₀'s and 3.8 narrower than one measured band gap, though 0.3 above one edge of absorption."}, "notes": ["Coordinates of k are in the reciprocal axes of the conventional cell."], "structure": {"cell": {"a": 4.592, "b": 9.865, "c": 12.026, "alpha": 71.04, "beta": 82.65, "gamma": 77.85}, "sites": [["C", "2i", 0.0228, 0.2996, 0.4028], ["C", "2i", 0.0942, 0.721, 0.9305], ["C", "2i", 0.1557, 0.8746, 0.8555], ["C", "2i", 0.2399, 0.2076, 0.349], ["C", "2i", 0.2339, 0.5964, 0.8823], ["C", "2i", 0.3174, 0.8216, 0.0327], ["C", "2i", 0.4457, 0.2547, 0.2557], ["C", "2i", 0.4647, 0.9845, 0.6708], ["H", "2i", 0.0487, 0.0516, 0.1787], ["H", "2i", 0.1455, 0.2766, 0.0521], ["H", "2i", 0.0852, 0.5878, 0.8218], ["H", "2i", 0.1494, 0.8729, 0.4805], ["H", "2i", 0.2603, 0.4954, 0.9555], ["H", "2i", 0.2872, 0.7007, 0.4603], ["H", "2i", 0.3052, 0.5318, 0.3647], ["H", "2i", 0.3514, 0.4729, 0.1976], ["H", "2i", 0.3508, 0.0952, 0.6602], ["H", "2i", 0.3515, 0.465, 0.6368], ["H", "2i", 0.4444, 0.7363, 0.2023], ["H", "2i", 0.4563, 0.0912, 0.8843], ["O", "2i", 0.007, 0.4367, 0.3641], ["O", "2i", 0.2174, 0.6981, 0.0416], ["O", "2i", 0.4492, 0.5969, 0.3503], ["N", "2i", 0.1552, 0.763, 0.5072], ["N", "2i", 0.2883, 0.9253, 0.9332], ["N", "2i", 0.3007, 0.0567, 0.3916], ["N", "2i", 0.3644, 0.8678, 0.7538], ["N", "2i", 0.4389, 0.8222, 0.1265], ["N", "2i", 0.4713, 0.386, 0.1754]], "relaxed_in": "r²SCAN+rVV10", "starting_structure": "a measured one from the Crystallography Open Database"}, "values": {"band_gap_eV": 4.3, "gap_type": "indirect", "valence_top_at": "zone-boundary point k = (0.5, 0.5, 0)", "conduction_bottom_at": "zone-boundary point k = (0, 0, 0.5)", "least_direct_gap_eV": 4.36, "least_direct_gap_at": "zone-boundary point k = (0, 0, 0.5)", "band_gap_with_spin_orbit_eV": 4.3}, "ground_state": {"method": "r²SCAN+rVV10", "program": "dft", "energy_above_hull_meV_per_atom": 154, "band_gap_eV": 3.47, "magnetic_order": "none"}, "notes_on_the_results": {"notes": ["Spin–orbit coupling doesn't change the gap in r²SCAN on this structure, and so is taken not to change HSE06's."]}, "run_times": {"this_property": ["HSE06 single point with band energies (58 atoms, 12 k-points, bands at 4 k-points): 23 s on 16 vCPUs (AMD EPYC).", "r²SCAN single point, 2 runs (58 atoms): 10 s (24 k-points) and 21 s (96 k-points) on 16 vCPUs (AMD EPYC).", "r²SCAN single point with band energies, 2 runs (58 atoms, 24 k-points): 19 s (bands at 45 k-points) and 29 s (bands at 107 k-points) on 16 vCPUs (AMD EPYC).", "r²SCAN+SOC single point with band energies (58 atoms, 24 k-points, with a search for the band edges over many further k-points): 28 s on 16 vCPUs (AMD EPYC).", "Together these used 35 vCPU-minutes.", "Of these, the runs added for a study of the band edges with spin–orbit coupling (methods run: r²SCAN, r²SCAN+SOC) used 29 vCPU-minutes.", "A calculation may also rest on runs that weren't added for it."]}}